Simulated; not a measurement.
{"material": "amorphous Zr₆₀Hf₃₂La₈ oxide", "family": "amorphous high-κ oxides", "design": {"base": "Zr", "second": "Hf", "second_percent": 32, "third": "La", "third_percent": 8, "fourth": null, "fourth_percent": 0, "nitrogen": 0}, "nominal_atomic_percent": {"Hf": 10.81, "La": 2.7, "O": 66.22, "Zr": 20.27}, "method": "The learned potential PET-MAD-S 1.6 cooled 6 melts of about 99 atoms (starting temperature 4300 to 4500 K) at 95 to 290 K/ps, with its pressure corrected to DFT's, to 45% of their starting temperature, and then to 300 K in a few ps. r²SCAN+rVV10 then relaxed each glass's atoms and volume at 0 K. Springs kept the hot anions from pairing. So fast a quench leaves more disorder than a real glass has, and the composition may really crystallise or unmix. VASP then calculated the cells in r²SCAN+rVV10 at one k-point, without spin. A cell counts as relaxed if no force is over 0.15 eV/Å. A learned potential proposes how the ions follow a strain or a field, and directions in which it slides are pinned. That can leave one cell's modulus a fifth too high. The moduli are Voigt's averages, an upper bound. Neighbours are counted within 1.32 times the cation's usual distance to its three nearest anions, and their means are over the cations. The mean bond length averages each kind of bond's median. The formation energy is from the elements' crystals and molecules, whose runs had their own cutoff and k-meshes, with no correction. The electrons' responses are plain r²SCAN's. The spectrum is of independent electrons on a finer mesh, with the empty bands raised by HSE06's shift. Tauc's line is fitted where α is 30,000 to 200,000 per cm, and no gap is given where it ends well below the cells' lowest transitions. The index is at 633 nm, from ε∞ in a finite field, with that spectrum's dispersion.", "check_against_measurements": {"summary": "Against measurements on dense films and bulk glasses of oxides and oxynitrides, this method's mean error, and its root-mean-square error in a change, were: density 1% low and 5% (45 cases); Young's modulus 18% low and 21% (29 cases); index 1% high and 3% (34 cases); dielectric constant κ 3% low and 37% (76 cases); Tauc gap 13% low and 23% (31 cases, and 1 with no value). Over amorphous materials of all sorts, they were 1% high and 2% for 50 bond lengths, and 1% high and 13% for 53 coordination numbers. No formation energy or thermal conductivity was compared.", "properties": {"density": {"bar": "met", "least_change_taken_as_resolved": "12%"}, "Young's modulus": {"bar": "missed, with an error in a change of 21% (23% among films), against a bar of 11% and 64% for predicting no change", "least_change_taken_as_resolved": "26%"}, "refractive index": {"bar": "missed, with an error in a change of 4.1% among films, against a bar of 3.5% and 19% for predicting no change", "least_change_taken_as_resolved": "7%"}, "dielectric constant κ": {"bar": "missed, with an error in a change of 37% (45% among films), against a bar of 15% and 90% for predicting no change", "least_change_taken_as_resolved": "57%"}, "Tauc gap": {"bar": "missed, with an error in a change of 23%, against a bar of 9% and 39% for predicting no change", "least_change_taken_as_resolved": "26%"}, "mean bond length": {"bar": "missed, with an error in a change of 2.7% among films, against a bar of 2% and 22% for predicting no change", "least_change_taken_as_resolved": "4%"}, "mean coordination number": {"bar": "missed, with an error in a change of 13% (15% among films), against a bar of 10% and 69% for predicting no change", "least_change_taken_as_resolved": "17%"}}}, "known_limit": "In the comparison with measurements, five of nine films with much La or Zr had a calculated κ of 1.6 to 1.8 times the measured one, though two of LaLuO₃ had a third too little. So a rise in κ that comes from adding either may not be real.", "density_g_per_cm3": {"mean": 6.843, "standard_error": 0.02, "cells": 6}, "youngs_modulus_gpa": {"mean": 135.909, "standard_error": 3.325, "cells": 6}, "refractive_index": {"mean": 2.146, "standard_error": 0.004, "cells": 4}, "static_dielectric_constant": {"mean": 22.11, "standard_error": 0.572, "cells": 4}, "tauc_gap_ev": {"mean": 5.248, "standard_error": 0.08, "cells": 4}, "mean_coordination": {"mean": 6.555, "standard_error": 0.031, "cells": 6}, "mean_bond_length_angstrom": {"mean": 2.157, "standard_error": 0.006, "cells": 6}, "formation_energy_ev_per_atom": {"mean": -3.702, "standard_error": 0.006, "cells": 6}, "reuss_lower_bound_on_youngs_modulus_gpa": 124.154, "neighbours": {"Hf": {"O": {"number": 6.328, "median_distance_angstrom": 2.1}}, "La": {"O": {"number": 7.75, "median_distance_angstrom": 2.519}}, "O": {"Hf": {"number": 1.033, "median_distance_angstrom": 2.1}, "La": {"number": 0.316, "median_distance_angstrom": 2.519}, "Zr": {"number": 1.995, "median_distance_angstrom": 2.128}}, "Zr": {"O": {"number": 6.517, "median_distance_angstrom": 2.128}}}, "spectrum": {"note": "Near and below the gap it includes the defect states that so fast a quench leaves.", "photon_energy_ev": [4.2, 4.7, 5.2, 5.7, 6.2, 6.7, 7.2, 7.7, 8.2], "epsilon_2": [0.0, 0.002, 0.032, 0.377, 1.503, 3.224, 4.754, 5.505, 5.784]}, "notes_on_the_results": {"remarks": ["1 of the 6 melts showed Bragg peaks at first, and ended amorphous only when cooled again, faster.", "HSE06's highest filled and lowest empty levels at Γ, which may be a defect's, lie 5.05, 5.10, 4.76, 5.15 eV apart in the cells. It puts the six levels on each side of the gap 1.12 eV further apart, on average, than r²SCAN does.", "Tauc's line is fitted to the cells' mean r²SCAN spectrum of independent electrons, raised by that much, where α is 30,000 to 200,000 cm⁻¹. α first reaches 10,000 cm⁻¹ at 5.40 eV and 100,000 cm⁻¹ at 6.00 eV.", "The cells' own indices are 2.139, 2.145, 2.157, 2.144, and those cells' mean density is 6.833 g/cm³."]}, "run_times": ["melt and quench on the learned potential PET-MAD-S 1.6 (with VASP's single points, to correct its pressure), 6 runs (98 to 100 atoms): 6,180 to 14,015 s each on 4 vCPUs (AMD EPYC).", "r²SCAN+rVV10 relaxation in VASP, 6 runs (98 to 100 atoms): 254 to 1,687 s each on 16 vCPUs (AMD EPYC, Intel Xeon).", "r²SCAN response to a field in VASP, 4 runs (98 to 100 atoms): 2,160 to 3,962 s each on 16 vCPUs (AMD EPYC, Intel Xeon).", "r²SCAN+rVV10 force constants in VASP, 4 runs (98 to 100 atoms): 517 to 996 s each on 16 vCPUs (AMD EPYC, Intel Xeon).", "r²SCAN+rVV10 elastic constants in VASP, 6 runs (98 to 100 atoms): 966 to 2,008 s each on 16 vCPUs (AMD EPYC, Intel Xeon).", "HSE06 levels in VASP, 4 runs (98 to 100 atoms): 365 to 554 s each on 16 vCPUs (AMD EPYC, Intel Xeon).", "r²SCAN optical spectrum in VASP, 4 runs (98 to 100 atoms): 694 to 1,266 s each on 16 vCPUs (AMD EPYC, Intel Xeon)."]}